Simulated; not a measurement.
{"formula": "Tl6SI4", "space_group": "P4/mnc", "property": "relaxed structure and ground state", "method": {"name": "LAK", "program": "VASP 6.6.1", "in_general": "The crystal is relaxed with density functional theory in VASP, a plane-wave PAW code, using LAK, a meta-GGA functional, with spin. DFT starts from a learned potential's guess (PET-MAD or PET-OMat) where that lies near the starting structure, and from the starting structure too where the guess goes far. A few collinear magnetic orders are tried wherever a moment survives, and the relaxation keeps the starting symmetry unless such an order lowers it. All this is at 0 K, for perfectly ordered crystals, without zero-point energy, spin–orbit coupling, a Hubbard U or long-range dispersion forces. VASP gives the energies, forces and stresses, and our own optimiser moves the atoms and the cell, with the stress corrected for the finite cutoff.", "caveats": ["Spin–orbit coupling, which is left out, may narrow this gap. In our tests on 202 insulators with thallium, pooled over methods from PBE and r²SCAN to hybrids and G₀W₀, it took 0.15 eV off the gap in the median, and up to 1.0."]}, "structure": {"cell": {"a": 9.595, "c": 10.027}, "sites": [["Tl", "4e", 0, 0, 0.2936], ["Tl", "8h", 0.1029, 0.3041, 0], ["S", "2a", 0, 0, 0], ["I", "8g", 0.1646, 0.6646, 0.25]], "relaxed_in": "LAK", "starting_structure": "a measured one from the Crystallography Open Database", "before_relaxation": {"space_group": "P4/mnc", "cell": {"a": 9.176, "c": 9.588}, "sites": [["Tl", "4e", 0, 0, 0.2984], ["Tl", "8h", 0.1076, 0.3101, 0], ["S", "2a", 0, 0, 0], ["I", "8g", 0.1623, 0.6623, 0.25]]}}, "values": {"volume_Å3_per_atom": 41.96, "density_g_per_cm3": 6.35, "formation_energy_eV_per_atom": -0.771, "band_gap_eV": 2.22, "least_direct_gap_eV": 2.22, "magnetic_order": "none"}, "measured": ["Measured at an unlisted temperature: a = 9.176 Å and c = 9.588 Å (Nguyen et al., Chemistry of Materials, 2013; COD 4001792). The relaxed volume is 14.3% larger. In the measured cell, the relaxed fractional coordinates put every atom within 0.07 Å of its measured place."], "notes_on_the_results": {"notes": ["Relaxed Tl₆SI₄: space group P4/mnc, 22 atoms in the primitive cell, 41.96 Å³ per atom, 6.35 g/cm³", "Neighbours: Tl1 has 1 S at 2.94 Å and 4 I at 3.61 Å. Tl2 has 1 S at 3.08 Å, 6 I (2 at 3.60, 2 at 3.61 and 2 at 4.31 Å) and 5 Tl (1 at 4.25, 2 at 4.26 and 2 at 4.36 Å). S has 6 Tl (2 at 2.94 and 4 at 3.08 Å). I has 8 Tl (2 at 3.60, 4 at 3.61 and 2 at 4.31 Å).", "Formation energy: −0.771 eV per atom, from hcp Tl (space group P6_3/mmc), orthorhombic S₈ (space group Fddd) and solid I₂ (space group Cmce).", "Magnetism: no moments survive from a start with parallel spins.", "Band gap (LAK): 2.22 eV, direct, at Γ. Spin–orbit coupling, which is left out, may narrow this gap. In our tests on 202 insulators with thallium, pooled over methods from PBE and r²SCAN to hybrids and G₀W₀, it took 0.15 eV off the gap in the median, and up to 1.0."]}, "run_times": {"this_calculation": ["VASP, LAK single point (22 atoms, 8 k-points, spin-polarised, light settings): 20 min on 4 vCPUs (AMD EPYC).", "The learned potential PET-OMat, finite-difference Hessian to precondition DFT's relaxation, 2 runs (22 atoms): 12 to 13 s each on 4 vCPUs (AMD EPYC).", "VASP, LAK relaxation, 2 runs (22 atoms): 14 min (8 k-points, 5 steps) and 46 min (36 k-points, 4 steps) on 16 vCPUs (Intel Xeon).", "VASP, LAK single point with band energies (22 atoms, 3×3×3 k-mesh, bands at 33 k-points): 43 min on 16 vCPUs (Intel Xeon).", "Together these used 29 vCPU-hours."]}}